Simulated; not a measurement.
{"formula": "Ag2HfF6", "space_group": "P-62m", "property": "point defect", "of": {"defect": "Hf on Ag's site"}, "method": {"name": "r²SCAN supercell at one k-point, searched from several starting structures in PBEsol, corrected for its size, and set against HSE06's band edges", "program": "VASP 6.6.1, with our DFT code for the band edges and the permittivity, and pydefect 0.10.1 for the correction"}, "notes": ["Charges from +4 to +1 were calculated, in a supercell of 81 atoms whose images lie 10.2 Å apart. There, at one mean-value k-point, away from Γ, VASP relaxed twelve defect structures with PBEsol, and then, with r²SCAN, the best at each charge that the defect held. A relaxation stops, often at its first step in the second functional, once it is predicted to gain under 4 meV more in the first or 8 meV in the second, and that gain is counted. One that runs out of steps may have up to 50 meV left. The size correction (after Kumagai and Oba) uses a static permittivity of 7.4 to 13.4 by axis.", "The band edges are HSE06's, by our DFT code, 4.6 eV apart. Aligned by the mean electrostatic potential, HSE06's valence-band top lies 1.08 eV below r²SCAN's, and its conduction-band bottom 0.55 eV above r²SCAN's, whose gap is 2.93 eV with the supercell's settings. These values leave out spin–orbit coupling, which narrows the ground state's gap by 0.21 eV. Unless it is said below, a deep level stays put while those edges move, so its depth changes by that edge's shift.", "Each charge's spin was chosen at a k-point that splits degenerate levels, and in PBEsol unless another came close there, so a higher one may be the true one. Only the nearest neighbours are listed, so longer bonds may be left out.", "The remaining notes are on the crystal's structure and ground state.", "r²SCAN puts Cu's and Ag's filled d levels too high, so such a compound's gap is typically 1 to 2 eV too narrow, and can close.", "With spin–orbit coupling a gap in r²SCAN is usually too narrow, so it needn't be nearer the real one than the gap without."], "caution": "Some of these results are doubtful; see the notes after them.", "values": {"stable_charges": null, "transition_levels": null}, "structure": {"cell": {"a": 6.143, "c": 3.411}, "sites": [["Ag", "2c", "1/3", "2/3", 0], ["Hf", "1b", 0, 0, 0.5], ["F", "3f", 0.2279, 0, 0], ["F", "3g", 0.664, 0, 0.5]], "relaxed_in": "r²SCAN", "starting_structure": "a calculated one, made by putting other elements into a structure from the Materials Project or the Crystallography Open Database and relaxing it with the learned potential PET-OMat"}, "ground_state": {"method": "r²SCAN", "program": "our DFT code", "energy_above_hull_meV_per_atom": 15, "magnetic_order": "none"}, "notes_on_the_results": {"notes": ["The defect's levels aren't settled, since at a charge of +1 the whole cell rearranged. Started from the same rearrangement, the perfect supercell gains nothing that matters in PBEsol, so the rearrangement is the defect's own, and reaches too far for this cell.", "The study goes on without counting those runs of the defect, so none of the numbers below is settled. That leaves no calculated state at a charge of +1, though one there may be stable. It may lie far lower, so any formation energy below may be far too high, and any charge beyond those that were calculated is a guess. As the Fermi level rises through the gap, the defect's charge goes from +3 to +2, then +1, then 0. (+3/+2) isn't settled: at a charge of +2, no state was found that holds its electron, but with a calculated band mass of 0.54 free-electron masses that would be bound too tightly for a hydrogen-like model. (+2/+1) isn't settled: at a charge of +2, no state was found that holds its electron, but with a calculated band mass of 0.54 free-electron masses that would be bound too tightly for a hydrogen-like model. (+1/0) isn't settled: at a charge of +1, a state that holds its electron may be missing. It isn't known whether the defect can turn negative.", "At a charge of +3, it has 9 F at 2.12 to 2.24 Å, where Ag had 9 F at 2.44 to 2.66 Å.", "Formation energy, not settled: 4.24 eV with the Fermi level in mid-gap (−2.61 eV at the valence-band top and 10.50 eV or less at the conduction-band bottom), under the conditions of growth that favour the defect most, with chemical potentials, counted from the elements at 0 K, of −12.57 eV for Hf and −0.31 eV for Ag, in equilibrium with solid AgF from our own calculations, solid Ag₇Hf₆F₃₁ (structure by analogy) and solid Ag₅F₄ from our own calculations. Under the conditions that favour it least, it costs 0.84 eV more. Where the energy is below zero, the defect would form until it had moved the Fermi level. These energies put the crystal 7 meV per atom above its competing phases of other formulas, which is within the functional's error, so it is taken as level with them, which narrows the chemical potentials' range or fixes them.", "At a charge of +1 at least one starting structure didn't settle, or rearranged the whole cell, and is left out. Where Hf has a partly filled d or f shell, its levels are less sure, since r²SCAN misplaces such a shell.", "These further numbers aren't settled. A state at a charge of +1 isn't counted, since the whole cell rearranged. If it is counted, then by r²SCAN's own states, at +3 and +1, (+3/+1) lies 1.21 eV below the conduction-band bottom. With a calculated band mass of 0.54 free-electron masses, a hydrogen-like model would bind the electron at a charge of +2 by roughly 0.82 eV, though it doesn't hold for so tight an orbit.", "The remaining notes are on the crystal's structure and ground state.", "The crystal lies 15 meV per atom above another structure of this formula, one built by analogy with a form of K₂HfF₆, in space group C2/c."], "on_the_method": {"known_error": "This sort of defect wasn't checked systematically, but donors' levels deeper than 0.1 eV were 0.4 eV from measured ones on average, and anion vacancies' 0.6 eV; formation energies were 0.5 eV off for Schottky and Frenkel pairs, nearly all in halides, and a like calculation of neutral oxygen vacancies was 0.8 eV off."}}, "run_times": {"this_property": ["Our DFT code, r²SCAN single point (9 atoms, 112 k-points): 7 s on 4 vCPUs (Intel Xeon 6975P-C).", "Our DFT code, HSE06 single point with band energies (9 atoms, 54 k-points, bands at 1 k-point): 14 s on 16 vCPUs (AMD EPYC).", "Our DFT code, r²SCAN single point with band energies (9 atoms, 225 k-points, bands at 4 k-points): 7 s on 4 vCPUs (Intel Xeon 6975P-C).", "Our DFT code, r²SCAN DFPT Γ-point phonons, permittivity and Born charges with their ground state (9 atoms, 112 k-points, further k-points of its own for the field's response): 44 s on 4 vCPUs (AMD EPYC).", "pydefect, finite-size charge corrections, 14 runs: 2 to 3 s each on 4 vCPUs (AMD EPYC), summing to 33 s.", "Its runs, timed or not, include those on the perfect crystal, and any on an element, but not those behind its hull of competing phases."]}}